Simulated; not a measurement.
{"formula": "BaMn(CO3)2", "space_group": "R-3", "property": "surface energy and band edges", "of": {"face": "(0 1 -1 2)", "termination": "O, with C at 1.14 Å, O at 1.48 Å, O at 1.88 Å and BaMn at 3.04 Å beneath it as cut"}, "method": {"name": "r²SCAN+U (U = 1.7 eV on Mn) on a slab, with HSE06 for the band edges that are marked so", "program": "dft", "known_error": "Magnets with a gap are untested, and on ten faces of other crystals ionisation energies were on average 0.8 eV too low in r²SCAN and 0.4 eV off in HSE06, and up to 1.7 and 1.1 too low. No slab in those tests had a U."}, "notes": ["The slab was started in the crystal's magnetic order, and no other was tried at the face.", "The moments are sizes, for each element's outermost atoms, however deep those lie. Each is within a sphere whose radius is about 0.4 of its atom's shortest bond, so a change in that bond at the face changes the value by that alone.", "The cut isn't flat, but goes round some atoms.", "The cut breaks 24.2 Ba–O (2.78 to 3.21 Å) and 6.1 Mn–O (2.16 Å) bonds per nm², for the two new faces together.", "With a U, the d or f electrons at a face may have several states, and no other was sought.", "The slab is bare and stoichiometric. A learned potential (PET-OMat) chose its cut and starting positions, from which r²SCAN+U relaxed it, with its middle held. A reconstruction may have been missed.", "The remaining notes are on the crystal's structure and ground state.", "In our tests on oxides of divalent Mn or Ni, the gap in r²SCAN with a U was mostly too narrow, by up to 1.8 eV.", "r²SCAN+U can choose the wrong magnetic order, or give one to a crystal that really has none."], "caution": "Some of these results are doubtful; see the notes after them.", "values": {"surface_energy_J_per_m2": 0.52, "ionisation_energy_eV": 6.34, "electron_affinity_eV": 2.23, "ionisation_energy_hse06_eV": 7.05, "electron_affinity_hse06_eV": 1.9, "gap_at_face_eV": 4.12, "tensile_surface_stress_averaged_over_directions_N_per_m": 0.6, "outer_atoms_move_out_from_slab_middle_A": {"O": -1.74}, "moment_within_spheres_of_topmost_atoms_μB": {"Mn": 4.19}, "their_moment_within_spheres_in_the_crystal_μB": {"Mn": 4.27}}, "structure": {"cell": {"a": 5.103, "c": 17.265}, "sites": [["Ba", "3a", 0, 0, 0], ["Mn", "3b", 0, 0, 0.5], ["C", "6c", 0, 0, 0.2417], ["O", "18f", 0.0484, 0.4738, 0.9103]], "relaxed_in": "r²SCAN+U (U = 1.7 eV on Mn)", "starting_structure": "a calculated one from the Open Quantum Materials Database", "slab": {"atoms": 100, "thickness_A": 19.7, "surface_cell": {"a": 6.47, "b": 10.21, "gamma": 90.0}}}, "ground_state": {"method": "r²SCAN+U", "program": "dft", "energy_above_hull_meV_per_atom": 15, "magnetic_order": "antiferromagnetic"}, "notes_on_the_results": {"notes": ["Relaxing moves O atoms by up to 2.2 Å, so the values are of a face that has rearranged, and may no longer end as it was cut."]}, "run_times": {"this_property": ["The learned potential PET-OMat, first guess at the structure, which DFT may not use (20 atoms): 9 s on 4 vCPUs (AMD EPYC).", "The learned potential PET-OMat, screening and relaxations of candidate slabs, 5 runs: from 7 s (at most 96 atoms) to 8.8 min (at most 200 atoms, 5 faces) on 16 vCPUs (Intel Xeon), summing to 21 min.", "r²SCAN+U relaxation in a fixed cell, 8 runs (spin-polarised, cell with vacuum): from 1.7 min (60 atoms, 6 k-points, 6 steps) to 13 min (180 atoms, 4 k-points, 10 steps) on 16 vCPUs (Intel Xeon), summing to 46 min.", "r²SCAN+U single point, 13 runs (spin-polarised): from 13 s (20 atoms, 56 k-points) to 6.7 min (180 atoms, 6 k-points, cell with vacuum) on 16 vCPUs (Intel Xeon), summing to 32 min.", "r²SCAN+U single point with band energies, 5 runs (spin-polarised): from 14 s (20 atoms, 30 k-points, bands at 1 k-point) to 23 min (180 atoms, 6 k-points, bands at 17 k-points, cell with vacuum) on 16 vCPUs (Intel Xeon), summing to 54 min.", "r²SCAN+U single point with band energies (20 atoms, 24 k-points, bands at 1 k-point, spin-polarised): 16 s on 4 vCPUs (Intel Xeon).", "HSE06 single point with band energies (20 atoms, 24 k-points, bands at 3 k-points, spin-polarised): 80 s on 16 vCPUs (Intel Xeon).", "HSE06 single point, 2 runs (4 k-points, spin-polarised, cell with vacuum): 4.6 min (60 atoms) and 6.4 min (80 atoms) on 16 vCPUs (Intel Xeon).", "Together these used 44 vCPU-hours.", "These runs were for 4 cuts of its faces together."]}}